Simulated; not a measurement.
{"formula": "YMg2Ga", "space_group": "P4/mmm", "property": "Bader charges", "method": {"name": "r²SCAN, with Bader's analysis of the density", "program": "our DFT code", "known_error": "In our tests on over 100 crystals, our DFT code's and VASP's mean charges of an element differed by 0.01 e in the median, and by about 0.3 e at most, in perchlorates, where our DFT code's match a calculation with all the electrons."}, "notes": ["A Bader charge is not an oxidation state: in a salt it's usually smaller, and in an alloy it also counts how the atoms share the space.", "Our own script averages the atoms' charges, and gives any maximum of the density on a bond between two like atoms of a non-metal or metalloid to those atoms.", "Electrons between the atoms, as in an electride, count as an atom's unless the density has a maximum there."], "structure": {"cell": {"a": 4.342, "c": 4.737}, "sites": [["Y", "1a", 0, 0, 0], ["Mg", "2e", 0, 0.5, 0.5], ["Ga", "1c", 0.5, 0.5, 0]], "relaxed_in": "r²SCAN", "starting_structure": "a calculated one from the Alexandria database"}, "values": {"mean_charges_e": {"Y": 1.28, "Mg": 0.55, "Ga": -2.39}, "mean_basin_volumes_Å3": {"Y": 18.7, "Mg": 15.6, "Ga": 39.3}}, "ground_state": {"method": "r²SCAN", "program": "our DFT code", "energy_above_hull_meV_per_atom": 114, "magnetic_order": "none"}, "run_times": {"this_property": ["Our DFT code, r²SCAN single point with Bader charges (4 atoms, 2,366 k-points): 25 s on 4 vCPUs (Intel Xeon)."]}}